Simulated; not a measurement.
{"formula": "U(BH4)4", "space_group": "Cmcm", "property": "effective masses", "method": {"name": "r²SCAN+rVV10 without spin–orbit coupling or phonons, as the bare bands' conductivity masses, averaged over each edge's carriers at 300 K", "program": "The DFT code and BoltzTraP2 26.3.1"}, "notes": ["The layers lie in the ab plane.", "A carrier's mass is the harmonic mean over directions.", "The distance to the next band is the least at one k-point, among the states within 0.1 eV of the edge.", "A density-of-states mass is that of one band with both spins which would hold as many carriers.", "Spin–orbit coupling splits a degenerate valence top, and can make the holes' density-of-states mass lighter.", "The moments are held in their order, which a real crystal may have lost at 300 K. Another order, even of nearly the same energy, can halve or double a heavy mass.", "Values are capped at 50 mₑ. A heavier mass is only rough, and the interpolation's noise can make it far too light.", "In reality an actinide's 5f bands are much changed by spin–orbit coupling and by correlation, which are left out, so the figures for any edge that is made of them are only a rough guide.", "Coordinates of k are in the reciprocal axes of the conventional cell.", "The remaining notes are on the crystal's structure and ground state.", "A real form can lie above another if it is made at high pressure or temperature. DFT can also misrank two forms, as r²SCAN puts rutile above anatase, and hcp Co above bcc.", "A partly filled 5f shell has several states in r²SCAN, and a calculation can end in one that is up to 0.1 eV per atom above the lowest, with another gap and another ranking of the magnetic orders.", "The ground state's moments on uranium are the spins alone, without the orbital moments that spin–orbit coupling brings. The real moments on uranium, and their order, may be quite different, or they may vanish.", "r²SCAN puts the filled 5f levels of uranium too high and the empty ones too low, so the real gap may be much wider than r²SCAN's.", "r²SCAN+rVV10 can choose the wrong magnetic order, or give one to a crystal that really has none."], "caution": "Some of these results are doubtful; see the notes after them.", "structure": {"cell": {"a": 7.883, "b": 7.794, "c": 11.596}, "sites": [["U", "4c", 0, 0.1954, 0.25], ["B", "8f", 0, 0.2648, 0.0392], ["B", "8g", 0.2135, 0.9046, 0.25], ["H", "8f", 0, 0.3014, 0.5606], ["H", "8f", 0, 0.3913, 0.104], ["H", "8g", 0.1375, 0.4531, 0.25], ["H", "8g", 0.2024, 0.7474, 0.25], ["H", "16h", 0.1266, 0.182, 0.0707], ["H", "16h", 0.1475, 0.0405, 0.662]], "relaxed_in": "r²SCAN+rVV10", "starting_structure": "a calculated one from the Materials Project"}, "values": {"electron_mass_mₑ": 5.4, "electron_masses_by_direction_mₑ": {"along b": 3.8, "along a": 4.2, "along c": 20}, "electron_mass_within_layers_mₑ": 4.0, "electron_density_of_states_mass_mₑ": 3.8, "effective_density_of_conduction_states_at_300_K_per_cm3": 1.8e+20, "conduction_bottom_at": "Γ", "distance_to_the_next_conduction_band_of_its_spin_eV": 0.0, "distance_to_the_conduction_bottom_of_the_other_spin_eV": 0.99, "hole_mass_mₑ": 29, "hole_masses_by_direction_mₑ": {"along b": 20, "along a": 25, "along c": "over 50"}, "hole_mass_within_layers_mₑ": 22, "hole_density_of_states_mass_mₑ": 16, "effective_density_of_valence_states_at_300_K_per_cm3": 1.6e+21, "valence_top_at": "zone-boundary point k = (0, 0, 0.5)", "distance_to_the_next_valence_band_of_its_spin_eV": 0.0, "distance_to_the_valence_top_of_the_other_spin_eV": 2.01}, "ground_state": {"method": "r²SCAN+rVV10", "program": "dft", "energy_above_hull_meV_per_atom": 7, "magnetic_order": "ferromagnetic", "kind_of_order_is_decided_in_this_method": false}, "notes_on_the_results": {"notes": ["The valence band comes within 0.02 eV of its top at Γ too.", "Holes, whose edge lies at the zone-boundary point k = (0, 0, 0.5): 20.3 mₑ along b, 25.0 along a and 70 along c, with a harmonic mean of 28.9. Within the layers the mass runs from 20.3 mₑ along b to 25.0 along a, with a harmonic mean of 22.4. Their band comes within 0.02 eV of that edge at Γ, where the gap counts as direct. Their density-of-states mass, that of one band with both spins which would hold as many carriers as all their valleys do, is 15.8 mₑ. Two bands of one spin meet at the edge. The other spin's edge lies about 2.01 eV lower.", "HSE06 puts a band edge in another valley, so the masses may differ from these.", "The gap of these bands, 1.00 eV, is well under HSE06's, 3.05, so their edges may be other states than the real ones, or have other shapes.", "The remaining notes are on the crystal's structure and ground state.", "The crystal lies 7 meV per atom above another structure of this formula, one from the Materials Project in space group P4_32_12.", "The magnetic order is undecided, since the lowest states are too close to rank with confidence."], "on_the_method": {"known_error": "We have no test on magnets or on bands as narrow as its electrons' and holes', whose masses depend strongly on the functional, and whose real carriers often hop as small polarons."}}, "run_times": {"this_property": ["r²SCAN+rVV10 single point with band energies, 6 runs (42 atoms, 100 k-points, spin-polarised): from 23 s (bands at 10 k-points) to 71 s (bands at 320 k-points) on 16 vCPUs (AMD EPYC), summing to 4.1 min.", "BoltzTraP2, band interpolation and Boltzmann transport (42 atoms, 10 bands, 211 irreducible k-points): 6 s on 4 vCPUs (AMD EPYC).", "Together these used 67 vCPU-minutes."]}}